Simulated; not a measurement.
{"formula": "Ca", "space_group": "Fm-3m", "property": "the elastic constants, and the bulk, shear and Young's moduli, in HSE06+D3", "method": {"name": "small strains in HSE06, starting from the crystal as relaxed in HSE06+D3", "program": "dft", "run_in": "HSE06+D3", "as_run": ["The DFT code strained the relaxed crystal in HSE06+D3. Its stresses are corrected for a coarse k-mesh by runs of r²SCAN+rVV10. r²SCAN has next to no gap there, so that correction is rough."], "in_general": "The crystal is relaxed in HSE06, with D3 dispersion if its ground state is in HSE06+D3 or has layers, chains or molecules, and strained slightly along each independent direction, in its magnetic order. Each cell's atoms are relaxed on a coarse k-mesh, and r²SCAN's change of stress on a fine one corrects for that, except in magnetic, correlated or nearly gapless insulators. The moduli are Hill's means at 0 K. The DFT code relaxes the crystal and each strained cell's atoms, and gives the stresses. Our own scripts combine them and fit the constants."}, "caution": "Some of these results are doubtful; see the notes after them.", "structure": {"cell": {"a": 5.47}, "sites": [["Ca", "4a", 0, 0, 0]], "relaxed_in": "HSE06+D3", "starting_structure": "a measured one from the Crystallography Open Database"}, "values": {"bulk_modulus_in_HSE06+D3_in_GPa": 18, "shear_modulus_in_HSE06+D3_in_GPa": 10, "Young's_modulus_in_HSE06+D3_in_GPa": 26}, "notes_on_the_results": {"notes": ["The DFT code strained the relaxed crystal in HSE06+D3. Its stresses are corrected for a coarse k-mesh by runs of r²SCAN+rVV10. r²SCAN has next to no gap there, so that correction is rough.", "Elastic constants in GPa (atoms relaxed under strains of about 2%): C₁₁ = 24.3, C₁₂ = 15.1, C₄₄ = 18.1.", "A polycrystal, by Hill's mean: bulk modulus 18.2 GPa, shear modulus 10.5 GPa, Young's modulus 26.4 GPa, Poisson's ratio 0.26. The crystal is so anisotropic that the mean is only a rough guide, since Reuss's and Voigt's bounds put the shear modulus between 8.3 and 12.7 GPa.", "With 1,331 k-points on the coarse mesh in place of 1,000, the bulk and shear moduli are 18.2 and 10.1 GPa, and single strains' stiffnesses move by up to 6%.", "Held at the hybrid's lattice and not its own, and with its atoms relaxed, r²SCAN+rVV10 gives a bulk modulus of 20.5 GPa and a shear modulus of 9.2 GPa."], "on_the_method": {"caveats": ["With 1,331 k-points on the coarse mesh in place of 1,000, the bulk and shear moduli are 18.2 and 10.1 GPa, and single strains' stiffnesses move by up to 6%."]}}, "run_times": {"this_calculation": ["r²SCAN+rVV10 relaxation in a fixed cell for the elastic constants (1 atom, 21×21×21 k-mesh, 1 step): 4 s on 4 vCPUs (AMD EPYC).", "r²SCAN+rVV10 relaxation in a fixed cell for the elastic constants, 2 runs (1 atom, 21×21×21 k-mesh, 1 step): 5 to 10 s each on 16 vCPUs (AMD EPYC).", "HSE06+D3 relaxation in a fixed cell for the elastic constants, 2 runs (1 atom, 10×10×10 k-mesh, 1 step): 13 to 19 s each on 16 vCPUs (AMD EPYC).", "r²SCAN+rVV10 single point for the elastic constants, 6 runs (1 atom): from 3 s (10×10×10 k-mesh) to 12 s (21×21×21 k-mesh) on 4 vCPUs, summing to 35 s.", "HSE06+D3 single point for the elastic constants, 2 runs (1 atom, 11×11×11 k-mesh): 15 to 35 s each on 16 vCPUs.", "Together these used 28 vCPU-minutes."]}}